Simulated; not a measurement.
{"material": "amorphous SiO₂/largely crystalline HfO₂ with an oxide layer of 75% Li and 25% Ca", "family": "dipole layers between amorphous silica and largely crystalline hafnia", "design": {"dopant": "Li", "codopant": "Ca", "share": 25}, "added_cations_1e14_per_cm2": {"Ca": 1.81, "Li": 5.44}, "method": "Learned potentials made this structure. NEP89 quenched the two films, and PET-MAD relaxed them, and then, with every mass set to 25 u, melted the middle of the stack at 5000 K, held it at 3200 K for 4.5 ps, cooled it to 1400 K in 9 ps and then to 100 K, and relaxed it. r²SCAN at 500 eV (PAW, Γ point, dipole correction) then relaxed it for up to 12 steps, towards 0.12 eV/Å. Atoms tagged 0 stayed where the potentials put them, and those tagged 2 moved as one body. The undoped stacks' and crystalline oxides' values were calculated beforehand in the DFT code, with the same PAW files. A threshold shift is the vacuum step of a blank, which is the same stack with a layer of HfO₂, less this stack's.", "check_against_measurements": "This method missed its check: for six elements, differences between mean shifts were 0.32 V off, where 0.25 was allowed and predicting no change gives 0.44. That supports a large change's direction, and not its size. The other quantities are unchecked. No measured shift was compared for Ca. No measured shift was compared for Li.", "limits": "There is no silicon channel, gate metal or fixed charge, and the layer was put at the interface by hand. The potentials have no explicit long-range electrostatics. PET-MAD's energies favour large dipoles more than r²SCAN's do, so it probably exaggerates differences between layers. The slab's free faces can set its gap. The melt's height is fixed by an assumed volume for each oxide, which the added thickness mostly repeats.", "note": "This is one small glass. Its step scatters from glass to glass by 0.6 to 1.2 V, depending on the layer, so only the mean of many is a prediction. A state's shares are as the DFT code divides it among the atoms, and another division would give other shares.", "zero_of_the_shifts": "The blank only adds HfO₂ to HfO₂, which should shift nothing, yet its vacuum step lies 0.26 ± 0.05 V from that of the stack with no layer, for an unknown cause. So the zero of these shifts is unsure by about that much, and those from the blank were mostly more negative than the measured ones.", "threshold_shift_of_all_cells_V": {"mean": -0.872, "standard_error": 0.086, "cells": 127, "mean_from_the_stack_with_no_layer": -0.613}, "r2SCAN": {"vacuum_step_hafnia_less_silica_eV": -1.839, "slab_gap_eV": 3.199, "highest_filled_state_shares": {"O": 0.93, "Si": 0.04, "Hf": 0.0, "Ca": 0.0, "Li": 0.03}, "lowest_empty_state_shares": {"O": 0.39, "Si": 0.0, "Hf": 0.61, "Ca": 0.0, "Li": 0.0}, "threshold_shift_V": 1.043, "largest_force_left_eV_per_angstrom": 0.106, "dopants": {"Ca": {"effective_coordination_number": 4.5, "oxygen_bond_angstrom": 2.301, "share_of_its_oxygens_on_Si": 0.44, "share_of_its_oxygens_on_Hf": 0.67}, "Li": {"effective_coordination_number": 3.09, "oxygen_bond_angstrom": 1.937, "share_of_its_oxygens_on_Si": 0.77, "share_of_its_oxygens_on_Hf": 0.46}}, "Si_O_Si_bridges": 40, "oxygens_on_one_Si": 15, "O_O_bonds": 0}, "structure_from_the_learned_potentials": {"cell_angstrom": [10.5, 10.5, 27.0], "elements": "O Si O O Si O O O Si O O O Si Si O O Si O O Si Si Si O O O O O O O Si Si O O Si O Si Si O Si O O O O O O O Si O O Si O Si O Si O Si O O O Si O O O Si O O Si Si O O O O O O Hf O O Hf O Hf O Hf O O Hf O O O O O O Hf O O Hf Hf O O Hf O Hf O O O O O O Hf Hf Hf O Hf O Hf Hf O Hf O O O O Hf O O O Hf Hf O O Hf O O O Hf O O Hf O O O Hf O O O O Ca O Li Ca O O Li Li O Li Li Li", "tags": "1110100111100111100000000110110111001101000010001111101001101001000010112221222212112121221121211111221121111122211211221122122112221211122212211111111111111", "positions_angstrom": [[10.166, 7.262, 14.801], [8.961, 8.33, 14.565], [5.926, 6.11, 8.869], [5.727, 4.44, 7.111], [2.144, 8.527, 11.164], [9.86, 3.636, 5.711], [4.069, 10.345, 7.45], [7.337, 7.689, 10.05], [1.011, 3.386, 15.733], [6.877, 3.888, 9.51], [5.868, 6.776, 12.092], [3.89, 1.062, 5.107], [5.192, 7.603, 5.895], [3.442, 0.81, 11.139], [0.878, 5.45, 10.142], [3.183, 5.854, 9.006], [1.657, 6.41, 9.092], [2.062, 2.992, 5.46], [9.553, 6.292, 5.869], [6.739, 4.906, 8.268], [4.602, 10.347, 5.904], [10.162, 10.208, 6.337], [0.714, 2.523, 7.647], [4.682, 3.587, 5.023], [3.867, 2.398, 7.366], [7.567, 4.711, 13.79], [2.108, 1.272, 12.023], [0.279, 1.008, 5.54], [8.996, 2.431, 8.995], [8.351, 8.549, 9.151], [3.622, 2.554, 5.746], [1.732, 7.948, 9.681], [3.092, 1.165, 9.591], [6.012, 7.98, 10.973], [6.201, 0.14, 6.072], [4.479, 6.776, 8.739], [9.688, 8.69, 11.616], [7.594, 2.249, 11.311], [4.22, 1.172, 8.392], [0.444, 1.241, 10.097], [7.399, 4.626, 5.135], [4.439, 8.884, 5.197], [8.222, 4.952, 7.582], [5.248, 6.187, 5.101], [5.613, 1.286, 9.128], [1.017, 6.368, 7.577], [5.783, 4.693, 5.518], [9.318, 7.638, 8.205], [9.092, 9.439, 10.315], [10.19, 5.535, 11.251], [3.266, 9.673, 11.266], [0.612, 0.79, 11.612], [0.056, 5.242, 12.796], [8.778, 4.847, 6.035], [6.131, 9.383, 11.699], [7.301, 9.563, 6.575], [8.658, 9.953, 5.796], [9.774, 7.126, 11.269], [2.277, 7.364, 12.211], [10.303, 7.266, 6.961], [4.735, 1.47, 11.776], [10.142, 0.188, 7.891], [4.367, 7.405, 7.266], [8.202, 3.197, 10.191], [7.586, 9.566, 8.177], [0.325, 8.695, 6.307], [10.347, 1.604, 8.658], [0.586, 2.57, 6.032], [9.079, 4.456, 10.793], [6.732, 8.081, 6.172], [9.016, 8.954, 13.04], [4.657, 7.815, 10.001], [8.789, 9.431, 19.963], [5.29, 6.708, 20.162], [1.79, 8.183, 21.548], [7.736, 7.213, 14.582], [3.531, 1.787, 21.971], [0.036, 0.346, 20.441], [5.283, 4.179, 19.965], [0.036, 5.595, 20.448], [8.763, 1.662, 16.93], [5.292, 8.182, 21.552], [4.752, 2.537, 16.903], [10.178, 3.566, 14.838], [7.037, 0.344, 20.449], [10.073, 8.239, 17.707], [7.035, 1.784, 21.977], [4.492, 7.662, 17.401], [0.04, 9.478, 21.915], [1.787, 6.708, 20.16], [7.036, 0.276, 18.293], [9.016, 3.515, 17.793], [1.786, 1.459, 20.156], [0.16, 0.108, 18.333], [8.784, 2.931, 21.552], [1.543, 9.068, 17.813], [3.547, 10.352, 18.261], [5.383, 10.414, 16.315], [5.463, 9.206, 17.91], [6.675, 1.624, 14.606], [1.784, 2.93, 21.549], [7.043, 9.478, 21.925], [10.103, 1.134, 12.731], [8.77, 9.554, 15.596], [3.539, 7.038, 21.971], [3.572, 5.174, 18.288], [2.005, 9.925, 16.172], [5.398, 4.375, 17.737], [8.883, 9.999, 17.588], [3.798, 6.712, 15.802], [0.036, 1.783, 21.972], [3.537, 5.595, 20.446], [8.788, 6.709, 20.161], [3.416, 0.875, 16.257], [1.664, 5.253, 17.741], [8.786, 1.461, 20.159], [9.283, 5.424, 14.478], [4.004, 5.677, 13.912], [3.542, 9.48, 21.923], [0.041, 7.036, 21.976], [1.953, 2.148, 15.47], [8.625, 6.782, 17.809], [5.295, 9.429, 19.966], [5.287, 1.457, 20.163], [7.019, 5.654, 18.41], [8.79, 8.182, 21.549], [7.036, 5.594, 20.45], [1.878, 4.816, 15.772], [7.038, 3.207, 17.756], [3.536, 0.345, 20.446], [7.027, 4.226, 21.926], [1.793, 9.43, 19.962], [1.993, 7.121, 17.059], [5.284, 2.932, 21.551], [3.841, 0.712, 14.384], [10.298, 5.597, 18.436], [6.029, 6.118, 13.983], [8.778, 4.181, 19.968], [7.041, 7.034, 21.977], [1.784, 4.179, 19.966], [6.613, 1.572, 16.555], [0.029, 4.226, 21.922], [3.532, 4.23, 21.923], [8.803, 5.153, 16.504], [4.99, 7.85, 14.717], [5.585, 9.909, 13.884], [5.386, 5.43, 16.05], [2.063, 1.136, 13.896], [8.424, 2.376, 13.417], [7.395, 8.343, 17.689], [0.565, 3.397, 17.335], [1.834, 5.921, 13.296], [3.954, 6.749, 12.374], [0.719, 9.476, 11.614], [4.947, 2.032, 13.565], [6.433, 0.509, 10.7], [5.691, 2.579, 10.472]]}, "structure_after_r2SCAN": {"cell_angstrom": [10.5, 10.5, 27.0], "elements": "O Si O O Si O O O Si O O O Si Si O O Si O O Si Si Si O O O O O O O Si Si O O Si O Si Si O Si O O O O O O O Si O O Si O Si O Si O Si O O O Si O O O Si O O Si Si O O O O O O Hf O O Hf O Hf O Hf O O Hf O O O O O O Hf O O Hf Hf O O Hf O Hf O O O O O O Hf Hf Hf O Hf O Hf Hf O Hf O O O O Hf O O O Hf Hf O O Hf O O O Hf O O Hf O O O Hf O O O O Ca O Li Ca O O Li Li O Li Li Li", "tags": "1110100111100111100000000110110111001101000010001111101001101001000010112221222212112121221121211111221121111122211211221122122112221211122212211111111111111", "positions_angstrom": [[10.19, 7.112, 14.756], [8.993, 8.177, 14.494], [5.926, 6.108, 8.867], [5.727, 4.44, 7.111], [2.2, 8.474, 11.132], [9.86, 3.636, 5.711], [4.069, 10.345, 7.45], [7.352, 7.667, 10.016], [1.034, 3.205, 15.59], [6.861, 3.877, 9.504], [5.905, 6.704, 12.018], [3.89, 1.062, 5.107], [5.192, 7.603, 5.895], [3.442, 0.785, 11.128], [0.914, 5.381, 10.091], [3.206, 5.821, 8.994], [1.679, 6.374, 9.069], [2.062, 2.992, 5.46], [9.553, 6.292, 5.869], [6.739, 4.906, 8.268], [4.602, 10.347, 5.904], [10.162, 10.208, 6.337], [0.714, 2.523, 7.647], [4.682, 3.587, 5.023], [3.867, 2.398, 7.366], [7.606, 4.58, 13.673], [2.106, 1.208, 12.03], [0.279, 1.008, 5.54], [8.984, 2.416, 8.958], [8.359, 8.55, 9.138], [3.622, 2.554, 5.746], [1.762, 7.911, 9.651], [3.09, 1.165, 9.585], [6.037, 7.943, 10.944], [6.201, 0.14, 6.072], [4.479, 6.776, 8.739], [9.735, 8.618, 11.565], [7.597, 2.201, 11.26], [4.22, 1.172, 8.392], [0.443, 1.246, 10.101], [7.399, 4.626, 5.135], [4.439, 8.884, 5.197], [8.222, 4.952, 7.582], [5.248, 6.187, 5.101], [5.618, 1.278, 9.116], [1.017, 6.368, 7.577], [5.783, 4.693, 5.518], [9.318, 7.638, 8.205], [9.116, 9.411, 10.305], [10.223, 5.472, 11.188], [3.289, 9.648, 11.227], [0.622, 0.72, 11.589], [0.112, 5.159, 12.721], [8.778, 4.847, 6.035], [6.164, 9.344, 11.668], [7.301, 9.563, 6.575], [8.658, 9.953, 5.796], [9.814, 7.062, 11.194], [2.36, 7.295, 12.158], [10.303, 7.266, 6.961], [4.736, 1.458, 11.746], [10.142, 0.188, 7.891], [4.367, 7.405, 7.266], [8.193, 3.174, 10.153], [7.586, 9.566, 8.177], [0.325, 8.695, 6.307], [10.347, 1.604, 8.658], [0.586, 2.57, 6.032], [9.079, 4.426, 10.742], [6.732, 8.081, 6.172], [9.055, 8.827, 12.991], [4.655, 7.798, 10.007], [8.84, 9.222, 19.839], [5.34, 6.499, 20.038], [1.841, 7.974, 21.424], [7.767, 7.068, 14.496], [3.582, 1.578, 21.848], [0.087, 0.137, 20.318], [5.334, 3.97, 19.842], [0.087, 5.386, 20.325], [8.802, 1.489, 16.831], [5.343, 7.973, 21.429], [4.785, 2.368, 16.798], [10.202, 3.406, 14.7], [7.088, 0.135, 20.325], [10.123, 8.06, 17.595], [7.086, 1.575, 21.853], [4.524, 7.465, 17.323], [0.09, 9.269, 21.791], [1.838, 6.499, 20.036], [7.079, 0.092, 18.19], [9.047, 3.347, 17.68], [1.837, 1.25, 20.032], [0.225, -0.074, 18.214], [8.834, 2.722, 21.429], [1.606, 8.886, 17.682], [3.575, 10.161, 18.148], [5.416, 10.239, 16.226], [5.517, 9.004, 17.788], [6.686, 1.463, 14.531], [1.835, 2.721, 21.426], [7.094, 9.269, 21.802], [10.103, 0.984, 12.717], [8.787, 9.402, 15.521], [3.59, 6.829, 21.848], [3.608, 4.98, 18.166], [2.058, 9.731, 16.038], [5.431, 4.206, 17.603], [8.934, 9.82, 17.493], [3.84, 6.559, 15.681], [0.087, 1.574, 21.849], [3.588, 5.386, 20.323], [8.839, 6.5, 20.037], [3.463, 0.71, 16.164], [1.702, 5.071, 17.602], [8.837, 1.252, 20.036], [9.317, 5.277, 14.373], [4.04, 5.559, 13.775], [3.592, 9.271, 21.8], [0.092, 6.827, 21.852], [1.968, 1.95, 15.375], [8.68, 6.606, 17.682], [5.346, 9.22, 19.843], [5.338, 1.248, 20.039], [7.081, 5.464, 18.288], [8.841, 7.973, 21.426], [7.088, 5.385, 20.326], [1.905, 4.633, 15.627], [7.078, 3.055, 17.606], [3.588, 0.136, 20.322], [7.078, 4.017, 21.803], [1.844, 9.22, 19.839], [2.031, 6.933, 16.936], [5.334, 2.723, 21.428], [3.866, 0.526, 14.3], [10.345, 5.401, 18.314], [6.064, 5.981, 13.876], [8.829, 3.972, 19.845], [7.092, 6.825, 21.854], [1.835, 3.97, 19.842], [6.657, 1.392, 16.47], [0.08, 4.017, 21.799], [3.583, 4.02, 21.8], [8.84, 4.972, 16.382], [5.062, 7.706, 14.672], [5.637, 9.761, 13.836], [5.414, 5.253, 15.916], [2.034, 0.804, 13.882], [8.422, 2.235, 13.348], [7.438, 8.16, 17.581], [0.587, 3.229, 17.192], [1.909, 5.801, 13.21], [3.992, 6.472, 12.119], [0.761, 9.407, 11.57], [4.939, 1.918, 13.545], [6.431, 0.486, 10.674], [5.688, 2.569, 10.457]]}, "run_times": ["melt and quench of 2 cells with the learned potential PET-MAD, 64 runs (157 atoms): 1,968 to 5,883 s each on 4 vCPUs (AMD EPYC, Intel Xeon).", "r²SCAN relaxation, 127 runs (157 atoms): 94 to 970 s each on 16 vCPUs (AMD EPYC, Intel Xeon).", "HSE06 single point, 4 runs (157 atoms): 369 to 795 s each on 16 vCPUs (AMD EPYC, Intel Xeon)."]}